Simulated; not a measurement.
{"formula": "Ru2VSi", "space_group": "Fm-3m", "property": "relaxed structure and ground state", "method": {"name": "LDA", "program": "dft", "in_general": "The crystal is relaxed with density functional theory in a plane-wave PAW code, using LDA, the local density approximation, with spin. DFT starts from a learned potential's guess (PET-MAD or PET-OMat) where that lies near the starting structure, and from the starting structure too where the guess goes far. A few collinear magnetic orders are tried wherever a moment survives, and the relaxation keeps the starting symmetry unless such an order lowers it. All this is at 0 K, for perfectly ordered crystals, without zero-point energy, spin–orbit coupling, a Hubbard U or long-range dispersion forces.", "caveats": ["Its PAW files were made for PBE, and in tests two programs' LDA formation energies typically differed by 0.01 eV per atom, and by 0.02 in oxides."]}, "values": {"volume_Å3_per_atom": 12.38, "density_g_per_cm3": 9.42, "formation_energy_eV_per_atom": -0.576, "band_gap_eV": 0.0, "magnetic_order": "antiferromagnetic", "net_spin_moment_μB_per_formula_unit": 0.0, "largest_atomic_spin_moment_μB": 0.6}, "structure": {"cell": {"a": 5.83}, "sites": [["Ru", "8c", 0.25, 0.25, 0.25], ["V", "4a", 0, 0, 0], ["Si", "4b", 0.5, 0.5, 0.5]], "relaxed_in": "LDA", "starting_structure": "a calculated one from the Materials Project", "before_relaxation": {"space_group": "Fm-3m", "cell": {"a": 5.907}, "sites": [["Ru", "8c", 0.25, 0.25, 0.25], ["V", "4a", 0, 0, 0], ["Si", "4b", 0.5, 0.5, 0.5]]}}, "notes_on_the_results": {"notes": ["Relaxed Ru₂VSi: space group Fm-3m, 4 atoms in the primitive cell, 12.38 Å³ per atom, 9.42 g/cm³", "Neighbours: Ru has 4 Si at 2.52 Å, 4 V at 2.52 Å and 6 Ru at 2.92 Å. V has 8 Ru at 2.52 Å and 6 Si at 2.92 Å. Si has 8 Ru at 2.52 Å and 6 V at 2.92 Å.", "Formation energy: −0.576 eV per atom, from hcp Ru (space group P6_3/mmc), bcc V (space group Im-3m) and Si (space group Fd-3m).", "Magnetism: antiferromagnetic, with no net moment. Spins are opposed in 2/3 of the V–V pairs at 4.12 Å and in none at 5.83 Å. The spins form alternating (100) layers, 2.9 Å apart. The moments within atomic spheres, whose radii are about 0.4 of each atom's shortest bond and so grow with it, are V ±0.60 μB.", "This is the lowest state found from five collinear starts. On the structure relaxed from parallel spins, rougher runs with fewer k-points give the states these energies in meV per V, by the share of V–V pairs that are opposed: this order (2/3 at 4.12 Å and none at 5.83 Å), −8.8; half at 4.12 Å and all at 5.83 Å, −1.3; parallel, 0; 2/3 at 4.12 Å and 1/3 at 5.83 Å, +1.6. With each relaxed and with the full k-points, this state lies 8.0 meV per V below parallel spins. The list leaves out the state without moments, which lies at +11.4.", "Band gap (LDA): none, so it is a metal. The density of states at the Fermi level, averaged over about 0.1 eV, is 0.63 per eV per atom."]}, "run_times": {"this_calculation": ["The learned potential PET-OMat, first guess at the structure, which DFT may not use (4 atoms): 7 s on 4 vCPUs (Intel Xeon).", "LDA single point, 9 runs: from 5 s (4 atoms, 9×9×9 k-mesh, light settings) to 39 s (16 atoms, 216 k-points, spin-polarised, light settings) on 4 vCPUs, summing to 2.1 min.", "LDA relaxation, 2 runs (4 atoms, spin-polarised, 5 steps): 10 s (9×9×9 k-mesh) and 17 s (16×16×16 k-mesh) on 4 vCPUs (AMD EPYC).", "LDA relaxation (8 atoms, 2,048 k-points, spin-polarised, 4 steps): 9 s on 16 vCPUs (AMD EPYC).", "LDA single point with band energies (8 atoms, 2,048 k-points, bands at 207 k-points, spin-polarised): 20 s on 16 vCPUs (Intel Xeon).", "Together these used 18 vCPU-minutes."]}}